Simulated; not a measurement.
{"formula": "Ca5Ge3F", "space_group": "I4/mcm", "property": "magnetic ground state among collinear orders", "method": {"name": "r²SCAN", "program": "dft", "known_error": "On metals with no moment on V to Ni or in an f shell in our tests, it told rightly whether a magnet has a net moment or is an antiferromagnet in 4 of 7, gave moments to 7 of 18 that have no magnetic order, and made weak magnets' moments several times too large. Its competing phases and elements may have used any of our builds. Put on one zero, their energies agreed within 0.13 meV per atom in nine of ten, but about one magnetic run in fifty ended in another state."}, "notes": ["The moments are spins alone, and a site's is that within a sphere whose radius is about 0.4 of its atom's shortest bond.", "A label such as Ca1 counts that element's sites, in the structure's order."], "caution": "Some of these results are doubtful; see the notes after them.", "structure": {"cell": {"a": 7.692, "c": 14.617}, "sites": [["Ca", "4c", 0, 0, 0], ["Ca", "16l", 0.1652, 0.6652, 0.1498], ["Ge", "4a", 0, 0, 0.25], ["Ge", "8h", 0.3833, 0.8833, 0], ["F", "4b", 0, 0.5, 0.25]], "relaxed_in": "r²SCAN", "starting_structure": "a calculated one from the Alexandria database"}, "values": {"magnetic_order": "ferromagnetic", "kind_of_order_is_decided_in_this_method": true, "net_moment_μB_per_formula_unit": 0.89, "magnetisation_T": 0.048, "site_moments_μB": {"Ca1": 0.07, "Ge1": 0.09, "Ge2": 0.09}, "spin_polarisation_at_fermi_level_percent": -39, "list_of_orders": [{"order": "parallel spins", "energy_meV_per_magnetic_atom": 0}, {"order": "no moments", "energy_meV_per_magnetic_atom": 8.6}]}, "ground_state": {"method": "r²SCAN", "program": "dft", "energy_above_hull_meV_per_atom": 0}, "notes_on_the_results": {"notes": ["By their coarse meshes of k-points, the list's energies can be several meV off.", "The polarisation is averaged over about 0.1 eV, and is negative since it favours the minority spin.", "DFT often gives a metal weak moments that the real one lacks, so this one's may not be real.", "This is the lowest state found from seven collinear starts. The list's distances and energies, per magnetic atom, are from rougher runs with fewer k-points, on the structure relaxed from parallel spins. With the two compared states relaxed and with the full k-points, the best other state lies 7.9 meV per magnetic atom higher. The atoms that count as magnetic here are 1/5 of the Ca and all of the Ge.", "It isn't a half-metal: the majority spin has a gap of 1.19 eV, but the Fermi level lies 0.07 eV below it."]}}